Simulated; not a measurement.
{"formula": "UPdSb", "space_group": "P6_3/mmc", "property": "surface energy and work function", "of": {"face": "(1 0 -1 2)", "termination": "PdSb, with 2 U at 0.47 Å beneath it as cut"}, "method": {"name": "r²SCAN on a slab", "program": "dft", "known_error": "In our r²SCAN tests on four faces of Fe and Ni, work functions were 0.25 to 1.0 eV too low, and Fe's mean surface energy matched measurement; other magnets' are untested."}, "notes": ["The slab was started in the crystal's magnetic order, and no other was tried at the face.", "Its f electrons can settle in other orbitals than the crystal's, which isn't checked directly. In our tests that moved a metal's surface energy by about 0.1 J/m², and made an oxide's far too high.", "The surface stress is rough: in our test on one face of a metal, it went from 0.8 to 1.9 N/m with the mesh and the thickness.", "The moments are sizes, for each element's outermost atoms, however deep those lie. Each is within a sphere whose radius is about 0.4 of its atom's shortest bond, so a change in that bond at the face changes the value by that alone.", "The cut breaks 11.7 U–Pd (3.28 to 3.32 Å), 11.7 U–Sb (3.28 to 3.31 Å), 3.9 Pd–Sb (2.66 Å) and 3.9 U–U (3.86 Å) bonds per nm², for the two new faces together.", "The slab is bare and stoichiometric. A learned potential (PET-OMat) chose its cut and starting positions, from which r²SCAN relaxed it, with its middle held. A reconstruction may have been missed, and no other thickness was tried.", "The values leave out spin–orbit coupling.", "The remaining notes are on the crystal's structure and ground state.", "A real form can lie above another if it is made at high pressure or temperature. DFT can also misrank two forms, as r²SCAN puts rutile above anatase, and hcp Co above bcc.", "A partly filled 5f shell has several states in r²SCAN, and a calculation can end in one that is up to 0.1 eV per atom above the lowest, with another gap and another ranking of the magnetic orders. In our tests, r²SCAN's volumes for metals with moments on uranium ran from 4% too small to 7% too large.", "DFT can miss strong correlation in the 5f bands of uranium, so the real states at the Fermi level may be quite different.", "r²SCAN can give a metal moments that are too large, or that the real one lacks, and can choose the wrong order."], "caution": "Some of these results are doubtful; see the notes after them.", "structure": {"cell": {"a": 4.618, "c": 7.711}, "sites": [["U", "2a", 0, 0, 0], ["Pd", "2c", "1/3", "2/3", 0.25], ["Sb", "2d", "1/3", "2/3", 0.75]], "relaxed_in": "r²SCAN", "starting_structure": "a calculated one from the Materials Project", "slab": {"atoms": 24, "thickness_A": 11.1, "surface_cell": {"a": 4.58, "b": 11.15, "gamma": 90.0}}}, "values": {"surface_energy_J_per_m2": 0.91, "work_function_eV": 3.6, "tensile_surface_stress_averaged_over_directions_N_per_m": 0.9, "outer_atoms_move_out_from_slab_middle_A": {"Sb": 0.02, "Pd": -0.74}, "moment_within_spheres_of_topmost_atoms_μB": {"U": 2.73}, "their_moment_within_spheres_in_the_crystal_μB": {"U": 2.72}}, "ground_state": {"method": "r²SCAN", "program": "dft", "energy_above_hull_meV_per_atom": 29, "magnetic_order": "ferromagnetic", "kind_of_order_is_decided_in_this_method": false}, "notes_on_the_results": {"notes": ["Those differ slightly, which adds to the error of any difference between the runs, and can by itself fail a check.", "Relaxed in a learned potential, the crystal itself gains a little by distorting, which may have lowered this surface energy by up to 0.05 J/m².", "The remaining notes are on the crystal's structure and ground state.", "The crystal lies 29 meV per atom above another structure of this formula, one from our own calculations in space group P6_3mc.", "The ground state's moments on uranium are the spins alone, without the orbital moments that spin–orbit coupling brings. The real moments on uranium, and their order, may be quite different, and in many such metals they vanish.", "The magnetic order is undecided, since the states that were compared may fill their orbitals differently.", "A distortion to a lower symmetry strains the crystal by up to 0.8% and shifts atoms by up to 0.01 Å, which is averaged out in the structure that is given.", "Spin–orbit coupling takes the ground state's density of states at the Fermi level from 0.40 to 0.54 per eV per atom."]}, "run_times": {"this_property": ["The learned potential PET-OMat, first guess at the structure, which DFT may not use (12 atoms): 9 s on 4 vCPUs (AMD EPYC).", "The learned potential PET-OMat, screening and relaxations of candidate slabs, 3 runs (at most 96 atoms): from 92 s (1 face) to 9.8 min (13 faces) on 16 vCPUs (AMD EPYC), summing to 14 min.", "r²SCAN relaxation in a fixed cell, 3 runs (24 atoms, spin-polarised, cell with vacuum): from 2.2 min (40 k-points, 5 steps) to 5.2 min (32 k-points, 7 steps) on 16 vCPUs (AMD EPYC), summing to 11 min.", "r²SCAN single point, 4 runs (spin-polarised): from 2.2 min (24 atoms, 60 k-points, cell with vacuum) to 4.3 min (24 atoms, 96 k-points, cell with vacuum) on 16 vCPUs (AMD EPYC), summing to 13 min.", "r²SCAN single point, 3 runs (spin-polarised): from 10 min (12 atoms, 756 k-points) to 86 min (24 atoms, 96 k-points, cell with vacuum) on 32 vCPUs, summing to 1.9 h.", "r²SCAN relaxation in a fixed cell (24 atoms, 40 k-points, spin-polarised, cell with vacuum, 5 steps): 38 min on 16 vCPUs (AMD EPYC).", "r²SCAN single point, with its SCF unconverged (24 atoms, 96 k-points, spin-polarised, cell with vacuum): 50 min on 16 vCPUs (AMD EPYC).", "Together these used 93 vCPU-hours.", "These runs were for 4 cuts of its faces together."]}}